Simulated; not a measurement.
{"formula": "PuTeBr", "space_group": "Cmcm", "property": "magnetic ordering temperature, exchange couplings and magnons", "method": {"name": "r²SCAN+rVV10 fit to collinear orders' energies, with a classical Monte Carlo", "program": "The DFT code and UppASD 6.0.2", "known_error": "Our tests had too few crystals with such spins to give its error."}, "notes": ["The couplings are from the energies of collinear orders, with the relaxed crystal held. 22 runs were made, in cells of up to 24 atoms. The k-meshes have 24 to 120 points.", "The Curie–Weiss temperature is much rougher than an ordering temperature, and can have the wrong sign where couplings compete.", "With the same couplings, quantum spins S would have mean-field and Curie–Weiss temperatures (S + 1)/S times as large as these classical ones.", "The remaining notes are on the crystal's structure and ground state.", "A partly filled 5f shell has several states in r²SCAN, and a calculation can end in one that is up to 0.1 eV per atom above the lowest, with another gap and another ranking of the magnetic orders.", "r²SCAN puts the filled 5f levels of plutonium too high and the empty ones too low, so the real gap may be much wider than r²SCAN's.", "r²SCAN+rVV10 can choose the wrong magnetic order, or give one to a crystal that really has none."], "caution": "Some of these results are doubtful; see the notes after them.", "values": {"neel_temperature_K": null}, "structure": {"cell": {"a": 4.366, "b": 16.002, "c": 6.291}, "sites": [["Pu", "4c", 0, 0.1738, 0.25], ["Te", "4c", 0, 0.8156, 0.25], ["Br", "4c", 0, 0.5576, 0.25]], "relaxed_in": "r²SCAN+rVV10", "starting_structure": "a calculated one from the Alexandria database"}, "ground_state": {"method": "r²SCAN+rVV10", "program": "dft", "energy_above_hull_meV_per_atom": 70, "magnetic_order": "antiferromagnetic"}, "notes_on_the_results": {"notes": ["The fit is too poor for any of the figures below to be given as a value. Such a misfit comes from couplings of more than two spins, from orbitals that are filled differently in different orders, or from longer couplings than could be fitted.", "They are fitted to E = −Σ J e·e over pairs of unit vectors, so a positive J favours parallel spins. There are 7 couplings, out to 7.7 Å, which take in those of longer bonds. Of the couplings, 6 are too small to tell from none, and taken as none. The model lacks a coupling between spins two steps apart along a row of neighbours, at 8.7 Å. The fit misses the energies by 7.0 meV per spin, where those energies span 34 meV per spin. The spins are Pu 5.0 μB, by the orders' net moments. Spin–orbit coupling is left out, and the functional describes the f moments of Pu badly, so what follows may be far from the truth.", "The chief couplings in meV, each with the first atom's number of such neighbours and how their spins lie: Pu–Pu −6.47 (4 at 7.66 Å, opposed).", "All of one atom's couplings add up to: Pu +25.9 meV. In such a sum each counts as positive where it favours this order. In the model, parallel spins lie 26 meV per spin above this order, with the structure held.", "In the model this order is stable against every small turn, so no spiral, canting or other order lies lower.", "In a classical Monte Carlo (UppASD) it orders at 46 K, against 100 K in mean field. In one direction its order has next to no stiffness, since its layers or chains are hardly coupled or since couplings cancel, and a lone layer or chain of such spins never quite orders. So the Monte Carlo's figure is only an estimate: the temperature at which the order spreads across the finite sample that was simulated, or across one of its layers. Whether and where the real crystal orders would depend on its anisotropy and on quantum fluctuations, which are left out. The Curie–Weiss temperature is −100 K for these classical spins.", "Magnons, by UppASD's linear spin-wave theory without anisotropy: their band is 10 meV wide, and long waves travel at 10 km/s in the fastest direction. The long waves' speed in the slowest direction couldn't be settled.", "The remaining notes are on the crystal's structure and ground state.", "The ground state's moments on plutonium are the spins alone, without the orbital moments that spin–orbit coupling brings. The real moments on plutonium, and their order, may be quite different, or they may vanish."]}, "run_times": {"this_property": ["r²SCAN+rVV10 single point, 6 runs (spin-polarised): from 71 s (6 atoms, 120 k-points) to 2.3 min (12 atoms, 48 k-points) on 4 vCPUs (Intel Xeon), summing to 12 min.", "r²SCAN+rVV10 single point, 16 runs (spin-polarised): from 45 s (12 atoms, 45 k-points) to 7.8 min (24 atoms, 24 k-points) on 16 vCPUs, summing to 38 min.", "UppASD, classical Heisenberg Monte Carlo temperature scan with the model's ground state and spin waves (4 spins and 8 couplings per cell, supercells of some thousands of spins): 35 s on 16 vCPUs (AMD EPYC).", "Together these used 11 vCPU-hours."]}}